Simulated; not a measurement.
{"material": "Im-3m Nb(110) on I4/mcm Co₂B(211)", "family": "joints between two conductors", "design": {"substrate": "Co2B", "film": "Nb", "fit": 1}, "method": "One abrupt interface between two stoichiometric slabs in vacuum, at 0 K, with the film strained to the substrate. Indices are on the axes of each space group's standard setting. Each crystal was relaxed beforehand in r²SCAN+rVV10 in VASP. The learned potential PET-MAD ranked its faces and endings, and with D3 chose the arrangement, and but for magnetic metals and some other magnets set the film's thinning and inner displacements and each slab's far face, which DFT holds as they are. r²SCAN+rVV10 in our DFT code (PAW, 480 eV, dipole correction) relaxed up to 6 Å on each side of the interface, and the same atoms of each slab alone, for up to three pairs of endings. The values are those of the pair with the highest work of separation less the cost of its two cuts, which is the potential's less what the bare slabs gain in DFT.", "check_against_measurements": {"summary": "The works were compared with published values for 30 pairs. The 6 pairs of solid elements, whose values rest on estimated surface energies, were 0.27 J/m² off (root mean square), but the 24 of a metal on a carbide, nitride or boride, mostly measured as liquid drops and then raised by 28% (the median by which the solid metals' calculated surface energies exceed their liquids' measured surface tensions), were 1.3 J/m² too high on average, and their differences hardly beat predicting none (1.15 against 1.26 J/m²). The work functions of 41 faces, nearly all of elements, were 0.31 eV off, and 0.11 eV too low on average. Works between other compounds, and the distance, are unchecked. About a fifth of the library was added after this comparison: most of its magnets, ordered alloys and semimetals, every crystal of over 24 atoms, and those with Pr, Nd or a noble gas.", "properties": {"work of separation": {"bar": "missed, with an error in a change of 1.18 J/m², against a bar of 0.45 and 1.44 for predicting no change", "least_change_taken_as_resolved": "1.45 J/m²"}, "contact potential": {"bar": "missed, with an error in a change of 0.41 eV, against a bar of 0.30 and 0.82 for predicting no change", "least_change_taken_as_resolved": "0.45 eV"}}}, "warnings": ["Nothing tests how far the two crystals would react in time, or whether this interface could be grown. Other faces, endings or oxygen contents can give very different values."], "substrate": {"formula": "Co2B", "space_group": "I4/mcm", "lattice_lengths_A": [4.914, 4.914, 4.244], "face": "(211)", "cells_in_the_ending": 1, "outer_planes_before_relaxing": "CoB, Co₂ at 0.5 Å, CoB at 0.9 Å, CoB at 2.0 Å", "on_the_relaxed_bare_face": "each element's outermost atom lies at a depth of 0.0 Å for B and 0.2 Å for Co", "bare_work_function_eV": 5.02}, "film": {"formula": "Nb", "space_group": "Im-3m", "lattice_lengths_A": [3.294, 3.294, 3.294], "face": "(110)", "cells_in_the_ending": 1, "outer_planes_before_relaxing": "Nb, Nb at 2.3 Å", "note": "The lattice lengths are the unstrained crystal's, and the bare levels the strained film's.", "bare_work_function_eV": 4.72}, "fit": "7 cells of Nb(110) on 2 of Co₂B(211), with [3-3-1] along [11-3], in 52.5 Å² and 107 atoms; the film is strained by +2.8% and −4.9% in the plane and +1.2% along its normal", "values": {"work_of_separation_J_per_m2": 5.07, "shortest_distance_across_A": 2.25, "contact_potential_eV": -0.3}, "standard_errors": {}, "definitions": {"work_of_separation_J_per_m2": "The energy to part the interface into two relaxed slabs, with the film still strained.", "shortest_distance_across_A": "The shortest distance between an atom of the substrate and one of the film.", "contact_potential_eV": "The film's work function less the substrate's, on the bare faces that join."}, "search": ["the learned potential PET-MAD, with D3's dispersion, relaxed 32 placings, and has a work of separation of 5.18 J/m² for this one", "Co₂B ends, before relaxing and in one cell of its face, in CoB, Co₂ at 0.5 Å, CoB at 0.9 Å, CoB at 2.0 Å", "the potential has no spin, and was given Ni in place of Co", "in the search, ferromagnetic Co₂B kept its bulk's structure throughout"], "other_endings": [], "bonding": "shortest distance across 2.25 Å (Nb–B, the film's atom first); contacts within 1.17 times their covalent radii and 0.7 Å of both atoms' shortest: Nb–B 13.3 per nm² at 2.25–2.80 Å, Nb–Co 38.1 per nm² at 2.41–3.10 Å", "structure": {"cell_A": [[3.318, 6.449, 0.0], [-4.825, 6.449, 0.0], [0.0, 0.0, 35.84]], "symbols": "B Co Co Co Co B B Co Co Co Co B B Co Co Co Co B B Co Co Co Co B B Co Co Co Co B B Co Co Co Co B B Co Co Co Co B B Co Co Co Co B B Co Co Co Co B B Co Co Co Co B B Co Co Co Co B B Co Co Co Co B Nb Nb Nb Nb Nb Nb Nb Nb Nb Nb Nb Nb Nb Nb Nb Nb Nb Nb Nb Nb Nb Nb Nb Nb Nb Nb Nb Nb Nb Nb Nb Nb Nb Nb Nb", "substrate_atoms": 72, "positions_from_the_learned_potential_A": [[0.9, 3.12, 6.99], [3.05, 6.1, 7.15], [-1.88, 9.87, 7.47], [-2.99, 7.74, 7.49], [0.97, 5.07, 7.8], [-0.95, 8.04, 7.96], [-2.06, 6.52, 8.94], [0.84, 3.05, 9.1], [-4.1, 6.82, 9.42], [-1.88, 11.14, 9.44], [-1.99, 8.47, 9.76], [0.9, 4.99, 9.91], [-0.2, 3.47, 10.89], [1.94, 6.44, 11.05], [1.83, 3.77, 11.37], [0.73, 1.64, 11.39], [-0.13, 5.41, 11.71], [-2.06, 8.39, 11.87], [-3.17, 6.86, 12.84], [-0.27, 3.39, 13.0], [-1.13, 7.17, 13.32], [1.83, 5.03, 13.34], [-3.1, 8.81, 13.66], [-0.2, 5.34, 13.82], [-2.06, 10.26, 14.79], [-3.24, 6.79, 14.95], [0.73, 4.12, 15.27], [-1.13, 8.43, 15.29], [2.83, 5.76, 15.61], [-3.17, 8.74, 15.77], [-4.27, 7.21, 16.74], [-2.13, 10.19, 16.9], [-2.24, 7.52, 17.22], [0.73, 5.38, 17.24], [0.62, 2.71, 17.56], [2.76, 5.69, 17.72], [0.15, 9.57, 6.99], [-1.02, 6.1, 7.15], [-1.13, 3.43, 7.47], [1.08, 7.74, 7.49], [-3.1, 5.07, 7.8], [-0.2, 1.6, 7.96], [2.01, 6.52, 8.94], [0.08, 9.49, 9.1], [-0.02, 6.82, 9.42], [-1.13, 4.69, 9.44], [-1.24, 2.02, 9.76], [-3.17, 4.99, 9.91], [-0.95, 9.92, 10.89], [-2.13, 6.44, 11.05], [-2.24, 3.77, 11.37], [-0.02, 8.09, 11.39], [-0.89, 11.86, 11.71], [-1.31, 1.94, 11.87], [0.9, 6.86, 12.84], [-1.02, 9.84, 13.0], [-0.38, 0.72, 13.32], [-2.24, 5.03, 13.34], [0.97, 8.81, 13.66], [-0.95, 11.79, 13.82], [-1.31, 3.81, 14.79], [0.84, 6.79, 14.95], [-0.02, 10.57, 15.27], [-0.38, 1.98, 15.29], [-1.24, 5.76, 15.61], [0.9, 8.74, 15.77], [-0.2, 7.21, 16.74], [-1.38, 3.74, 16.9], [1.83, 7.52, 17.22], [-3.34, 5.38, 17.24], [-0.13, 9.16, 17.56], [-1.31, 5.69, 17.72], [1.19, 8.69, 28.85], [-0.32, 9.15, 26.6], [1.19, 8.69, 24.24], [-0.34, 9.16, 21.84], [1.35, 8.78, 19.54], [-3.04, 5.0, 28.85], [-1.22, 11.91, 26.6], [-3.03, 5.0, 24.24], [-1.21, 11.88, 21.9], [-2.9, 4.93, 19.52], [-3.94, 7.77, 28.85], [-0.62, 1.78, 26.6], [-3.94, 7.77, 24.24], [-0.58, 1.77, 21.87], [-3.97, 7.49, 19.35], [-0.02, 4.08, 28.85], [-1.53, 4.54, 26.6], [-0.02, 4.08, 24.24], [-1.51, 4.56, 21.89], [-0.11, 4.19, 19.48], [-0.93, 6.85, 28.85], [-2.43, 7.31, 26.6], [-0.92, 6.84, 24.24], [-2.43, 7.3, 21.82], [-0.78, 7.09, 19.43], [-1.83, 9.61, 28.85], [1.49, 3.62, 26.6], [-1.83, 9.61, 24.24], [1.49, 3.59, 21.87], [-1.96, 9.6, 19.41], [2.09, 5.92, 28.85], [0.59, 6.39, 26.6], [2.09, 5.92, 24.24], [0.57, 6.43, 21.93], [1.97, 5.89, 19.75]], "relaxed_positions_A": [[0.9, 3.12, 6.99], [3.05, 6.1, 7.15], [-1.88, 9.87, 7.47], [-2.99, 7.74, 7.49], [0.97, 5.07, 7.8], [-0.95, 8.04, 7.96], [-2.06, 6.52, 8.94], [0.84, 3.05, 9.1], [-4.1, 6.82, 9.42], [-1.88, 11.14, 9.44], [-1.99, 8.47, 9.76], [0.9, 4.99, 9.91], [-0.2, 3.47, 10.89], [1.94, 6.44, 11.05], [1.83, 3.77, 11.37], [0.73, 1.64, 11.39], [-0.13, 5.41, 11.71], [-2.06, 8.39, 11.87], [-3.17, 6.86, 12.84], [-0.27, 3.39, 13.01], [-1.13, 7.17, 13.32], [1.83, 5.04, 13.34], [-3.1, 8.83, 13.65], [-0.2, 5.34, 13.82], [-2.06, 10.26, 14.78], [-3.23, 6.8, 14.93], [0.73, 4.13, 15.27], [-1.13, 8.41, 15.3], [2.81, 5.8, 15.55], [-3.13, 8.75, 15.74], [-4.27, 7.24, 16.78], [-2.13, 10.28, 16.92], [-2.23, 7.55, 17.25], [0.74, 5.39, 17.3], [0.66, 2.77, 17.47], [2.9, 5.82, 17.59], [0.15, 9.57, 6.99], [-1.02, 6.1, 7.15], [-1.13, 3.43, 7.47], [1.08, 7.74, 7.49], [-3.1, 5.07, 7.8], [-0.2, 1.6, 7.96], [2.01, 6.52, 8.94], [0.08, 9.49, 9.1], [-0.02, 6.82, 9.42], [-1.13, 4.69, 9.44], [-1.24, 2.02, 9.76], [-3.17, 4.99, 9.91], [-0.95, 9.92, 10.89], [-2.13, 6.44, 11.05], [-2.24, 3.77, 11.37], [-0.02, 8.09, 11.39], [-0.89, 11.86, 11.71], [-1.31, 1.94, 11.87], [0.9, 6.86, 12.84], [-1.02, 9.83, 13.0], [-0.38, 0.72, 13.31], [-2.23, 5.02, 13.35], [0.98, 8.8, 13.66], [-0.95, 11.79, 13.8], [-1.31, 3.79, 14.84], [0.82, 6.8, 14.99], [-0.04, 10.54, 15.26], [-0.38, 1.98, 15.28], [-1.25, 5.75, 15.61], [0.94, 8.74, 15.78], [-0.22, 7.16, 16.89], [-1.42, 3.73, 17.02], [1.86, 7.55, 17.29], [-3.36, 5.42, 17.12], [-0.18, 9.12, 17.51], [-1.32, 5.64, 17.67], [1.19, 8.68, 28.84], [-0.31, 9.14, 26.59], [1.19, 8.68, 24.23], [-0.33, 9.14, 21.88], [1.3, 8.74, 19.54], [-3.03, 4.99, 28.84], [-1.22, 11.9, 26.59], [-3.03, 4.99, 24.23], [-1.2, 11.88, 21.88], [-2.94, 4.93, 19.44], [-3.94, 7.76, 28.84], [-0.62, 1.77, 26.59], [-3.93, 7.76, 24.23], [-0.6, 1.77, 21.86], [-3.97, 7.57, 19.36], [-0.02, 4.07, 28.84], [-1.52, 4.53, 26.59], [-0.01, 4.07, 24.23], [-1.53, 4.55, 21.88], [-0.08, 4.15, 19.47], [-0.92, 6.84, 28.84], [-2.43, 7.3, 26.59], [-0.92, 6.83, 24.23], [-2.43, 7.29, 21.84], [-0.8, 7.03, 19.45], [-1.83, 9.6, 28.84], [1.5, 3.61, 26.59], [-1.82, 9.6, 24.23], [1.49, 3.59, 21.87], [-1.92, 9.55, 19.43], [2.1, 5.92, 28.84], [0.59, 6.38, 26.59], [2.1, 5.91, 24.23], [0.59, 6.39, 21.9], [2.03, 5.86, 19.66]], "largest_force_eV_per_A": 0.048}, "run_times": ["structure search with the learned potential PET-MAD and D3 (107 atoms): 144 s on 16 vCPUs (AMD EPYC).", "r²SCAN+rVV10 relaxation of a slab in our DFT code, 3 runs (35 to 107 atoms): 58 to 823 s each on 16 vCPUs (AMD EPYC).", "r²SCAN+rVV10 single point of a slab in our DFT code (107 atoms): 698 s on 60 vCPUs (AMD EPYC).", "r²SCAN+rVV10 single point of a slab in our DFT code, 2 runs (35 to 72 atoms): 46 to 798 s each on 16 vCPUs (AMD EPYC)."]}